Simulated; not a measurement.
{"formula": "NbS2", "space_group": "R-3m", "property": "one free layer's structure and bands, and the energy to peel it off the crystal", "method": {"name": "r²SCAN+rVV10", "program": "dft", "known_error": "In our tests its exfoliation energies lay within the wide scatter of measurements for three crystals and 35% under the one measurement for a fourth, and of gapless layers only graphene has been compared, whose work function it put 0.3 eV too low."}, "notes": ["The layer's values leave out spin–orbit coupling.", "The shortest contact between the crystal's layers is S–S.", "The layer was relaxed with about 14 Å of vacuum between its images, keeping its symmetry, and wasn't tested for distortions or unstable vibrations. Its cell is converged to about 0.3% by its stress, with any steps made between relaxations in fixed cells.", "The space group and the ground state are the bulk crystal's, as are the sizes of the errors in the later notes, though their warnings about the method hold for the layer too."], "caution": "Some of these results are doubtful; see the notes after them.", "structure": {"free_layer": {"layer_group_in_its_standard_setting": "p-3m1", "cell": {"a": 3.378, "b": 3.378, "gamma": 120.0}, "columns": ["element", "x", "y", "height_Å"], "atoms": [["Nb", 0.0, 0.0, 0.0], ["S", 0.3333, 0.6667, -1.526], ["S", 0.6667, 0.3333, 1.526]], "relaxed_in": "r²SCAN+rVV10"}, "bulk_crystal": {"cell": {"a": 3.373, "c": 18.238}, "sites": [["Nb", "3a", 0, 0, 0], ["S", "6c", 0, 0, 0.2495]], "relaxed_in": "r²SCAN+rVV10", "starting_structure": "a calculated one from the Materials Project"}}, "values": {"exfoliation_energy_meV_per_Å2": 21.7, "exfoliation_energy_meV_per_atom": 71, "exfoliation_energy_from_a_better_stacking_meV_per_Å2": 24.0, "layer_band_gap_eV": 0.0, "layer_states_at_fermi_level_per_eV_per_atom": 0.64, "layer_work_function_eV": 5.45, "layer_magnetic_order": "none", "layer_thickness_between_outermost_nuclei_Å": 3.05, "layer_strain_when_freed_percent": 0.2, "layer_spacing_in_the_crystal_Å": 6.08, "shortest_contact_between_layers_Å": 3.59}, "ground_state": {"method": "r²SCAN+rVV10", "program": "dft", "energy_above_hull_meV_per_atom": 50, "magnetic_order": "none"}, "notes_on_the_results": {"notes": ["By an estimate from runs of rigid layers, the crystal would gain 2.3 meV/Å² by sliding its layers to another stacking.", "The remaining notes are on the crystal's structure and ground state.", "The crystal lies 50 meV per atom above another structure of this formula, one from the Materials Project in space group P6_3/mmc."]}, "run_times": {"this_property": ["r²SCAN+rVV10 single point, 8 runs (3 atoms): from 3 s (289 k-points, cell with vacuum) to 26 s (289 k-points, spin-polarised, cell with vacuum) on 4 vCPUs (AMD EPYC), summing to 97 s.", "r²SCAN+rVV10 single point (3 atoms, 3,179 k-points): 14 s on 16 vCPUs (AMD EPYC).", "r²SCAN+rVV10 relaxation in a fixed cell, 3 runs (3 atoms, 289 k-points, cell with vacuum): from 9 s (3 steps) to 21 s (4 steps) on 4 vCPUs, summing to 48 s.", "r²SCAN+rVV10 single point with band energies (3 atoms, 256 k-points, bands at 168 k-points, cell with vacuum): 9 s on 4 vCPUs (AMD EPYC).", "Together these used 14 vCPU-minutes."]}}